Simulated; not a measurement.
{"formula": "AgZn3InS5", "space_group": "P1", "property": "relaxed structure and formation energy", "method": {"name": "r²SCAN", "program": "dft", "known_error": "On compounds other than oxides and halides in our tests, it missed measured formation enthalpies by 0.06 eV per atom and volumes by 1.6% on average. Its competing phases and elements may have used one too. Put on one zero, their energies agreed within 0.13 meV per atom in nine of ten, but about one magnetic run in fifty ended in another state."}, "notes": ["A learned potential took the relaxation's first steps, and DFT finished it. No distortion of lower symmetry was looked for, except any that an order of spins or orbitals brings, so the crystal may be unstable against one.", "The hull is built from a list of measured and predicted phases of these elements, in the same method. Most of those were relaxed by a learned potential and then loosely by DFT, which in a few left the potential's cell as it was.", "In our tests the cohesive energies of 22 transition metals missed by 0.4 eV per atom on average, and a compound carries its elements' errors in proportion.", "A label such as Ag1 counts that element's sites, in the structure's order.", "Our list of phases has no other structure of this formula, so none was compared.", "The relaxed crystal is itself among the listed phases, one from the Materials Project.", "r²SCAN puts Cu's and Ag's filled d levels too high, so such a compound's gap is typically 0.6 to 1.1 eV too narrow, and can close."], "structure": {"cell": {"a": 6.433, "b": 6.788, "c": 10.397, "alpha": 70.84, "beta": 89.95, "gamma": 89.91}, "sites": [["Ag", "1a", 0, 0, 0], ["Ag", "1a", 0.498, 0.5224, 0.6046], ["Zn", "1a", 0.0013, 0.1942, 0.5921], ["Zn", "1a", 0.4951, 0.9396, 0.7926], ["Zn", "1a", 0.4966, 0.3366, 0.0077], ["Zn", "1a", 0.496, 0.1272, 0.4069], ["Zn", "1a", 0.9893, 0.3921, 0.2111], ["Zn", "1a", 0.9945, 0.8012, 0.4052], ["In", "1a", 0.4966, 0.7371, 0.1987], ["In", "1a", 0.9962, 0.603, 0.803], ["S", "1a", 0.3585, 0.8151, 0.3969], ["S", "1a", 0.3602, 0.1768, 0.5982], ["S", "1a", 0.3605, 0.3867, 0.2072], ["S", "1a", 0.3802, 0.6019, 0.8181], ["S", "1a", 0.3932, 0.0177, 0.9891], ["S", "1a", 0.8579, 0.9498, 0.785], ["S", "1a", 0.8591, 0.3456, 0.0143], ["S", "1a", 0.8622, 0.1266, 0.4004], ["S", "1a", 0.8807, 0.7168, 0.2165], ["S", "1a", 0.8926, 0.5239, 0.596]], "relaxed_in": "r²SCAN", "before_relaxation": {"source": "a calculated one from the Materials Project", "space_group": "P1", "cell": {"a": 6.504, "b": 6.866, "c": 10.501, "alpha": 70.92, "beta": 89.95, "gamma": 89.96}, "sites": [["Ag", "1a", 0, 0, 0], ["Ag", "1a", 0.4977, 0.5271, 0.601], ["Zn", "1a", 0.0051, 0.1959, 0.5935], ["Zn", "1a", 0.4968, 0.9393, 0.7937], ["Zn", "1a", 0.4987, 0.3363, 0.0035], ["Zn", "1a", 0.5009, 0.1324, 0.4062], ["Zn", "1a", 0.9929, 0.3929, 0.2081], ["Zn", "1a", 0.9963, 0.8067, 0.4027], ["In", "1a", 0.4993, 0.7357, 0.1996], ["In", "1a", 0.9982, 0.6043, 0.8002], ["S", "1a", 0.3612, 0.82, 0.3957], ["S", "1a", 0.3644, 0.1791, 0.5987], ["S", "1a", 0.3645, 0.3876, 0.2045], ["S", "1a", 0.3815, 0.603, 0.8153], ["S", "1a", 0.393, 0.015, 0.9903], ["S", "1a", 0.8602, 0.9493, 0.7852], ["S", "1a", 0.8618, 0.3459, 0.011], ["S", "1a", 0.8669, 0.1311, 0.3997], ["S", "1a", 0.8828, 0.7173, 0.2151], ["S", "1a", 0.8931, 0.5271, 0.5933]]}}, "values": {"formation_energy_eV_per_atom": -0.805, "energy_above_hull_meV_per_atom": 15, "cohesive_energy_eV_per_atom": 3.25, "band_gap_eV": 1.74, "gap_is_direct": true, "least_direct_gap_eV": 1.74, "density_g_per_cm3": 4.48, "volume_Å3_per_atom": 21.44, "magnetic_order": "none", "dimensions_of_bonding": 3, "is_polar": true, "nearest_neighbours_Å": {"Zn–S": 2.3, "In–S": 2.45, "Ag–S": 2.53}, "neighbours": {"Ag1 and Ag2": "4 S at 2.53 to 2.57 Å [AgS₄ tetrahedron, angles 106 to 113°]", "Zn1, Zn2, Zn3, Zn4, Zn5 and Zn6": "4 S at 2.30 to 2.40 Å [ZnS₄ tetrahedron, angles 104 to 114°]", "In1 and In2": "4 S at 2.45 to 2.51 Å [InS₄ tetrahedron]", "S1, S4, S5, S6, S7, S9 and S10": "2 Zn at 2.31 to 2.36 Å, 1 In at 2.45 to 2.48 Å and 1 Ag at 2.53 to 2.57 Å", "S2": "3 Zn (2 at 2.30 and 1 at 2.31 Å) and 1 Ag at 2.53 Å", "S3": "3 Zn (1 at 2.38, 1 at 2.39 and 1 at 2.40 Å) and 1 In at 2.51 Å", "S8": "4 Zn (1 at 2.34, 1 at 2.35 and 2 at 2.36 Å)"}, "shortest_distances_of_other_pairs_Å": {"Zn–Zn": 3.74, "Ag–Zn": 3.79, "Zn–In": 3.86, "Ag–In": 3.88}, "lowest_mixture_of_other_formulas": [{"formula": "ZnS", "space_group": "F-43m", "share_of_atoms": 0.6, "formation_energy_eV_per_atom": -0.982, "structure_is_from": "the Materials Project"}, {"formula": "AgInS2", "space_group": "I-42d", "share_of_atoms": 0.4, "formation_energy_eV_per_atom": -0.576, "structure_is_from": "the Materials Project"}], "energy_above_that_mixture_meV_per_atom": 15}, "notes_on_the_results": {"notes": ["Through its 4 S, Ag1 shares corners with 8 Zn and 4 In. Through its 4 S, Ag2 shares corners with 9 Zn and 3 In. Through its 4 S, each Zn shares corners with 2 to 4 Ag, 5 to 8 Zn (Zn–S–Zn 106 to 118°) and 2 to 4 In. Through its 4 S, In1 shares corners with 3 Ag and 9 Zn. Through its 4 S, In2 shares corners with 4 Ag and 8 Zn.", "The formation energy is relative to fcc Ag, hcp Zn, tetragonal In and orthorhombic S₈.", "No moments survive from a start with parallel spins.", "The band gap is direct, at Γ."]}, "run_times": {"relaxation_and_ground_state": ["The learned potential PET-MAD, first guess at the structure, which DFT may not use (20 atoms): 11 s on 4 vCPUs (Intel Xeon).", "r²SCAN single point, 2 runs (20 atoms): 48 s (24 k-points, spin-polarised) and 74 s (90 k-points) on 4 vCPUs (Intel Xeon).", "r²SCAN relaxation (20 atoms, 24 k-points, 4 steps): 40 s on 4 vCPUs (Intel Xeon Platinum 8488C).", "r²SCAN single point with band energies, 2 runs (20 atoms, 24 k-points): 55 s (bands at 86 k-points) and 84 s (bands at 7 k-points) on 4 vCPUs.", "Together these used 21 vCPU-minutes."]}}